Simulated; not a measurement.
{"formula": "Mg6AuZn5", "space_group": "P2/m", "property": "electric field gradients and quadrupole couplings", "method": {"name": "r²SCAN", "program": "dft", "known_error": "In our tests on 74 crystals, 83 quadrupole couplings of various elements lay typically 10% from the measured ones, and within 25% four times in five, though small ones can be far off."}, "notes": ["Spin–orbit coupling is left out, which can move the gradients at and beside Au. In our tests it moved some heavy elements' by next to nothing, and Bi's in Bi₂Se₃ by over half."], "caution": "Some of these results are doubtful; see the notes after them.", "values": {"sites": null}, "structure": {"cell": {"a": 4.606, "b": 6.541, "c": 7.249, "beta": 107.72}, "sites": [["Mg", "2i", 0, 0.2467, 0], ["Mg", "4o", 0.3409, 0.2494, 0.6701], ["Au", "1d", 0.5, 0, 0], ["Zn", "1e", 0.5, 0.5, 0], ["Zn", "2m", 0.1631, 0, 0.3415], ["Zn", "2n", 0.1599, 0.5, 0.3351]], "relaxed_in": "r²SCAN", "starting_structure": "a calculated one from the Alexandria database"}, "ground_state": {"method": "r²SCAN", "program": "dft", "energy_above_hull_meV_per_atom": 79, "magnetic_order": "none"}, "notes_on_the_results": {"notes": ["The gradients are for atoms at rest. Vzz is the tensor's principal value of largest size, in 10²¹ V/m², and η its asymmetry. C_Q is the size of eQVzz/h, for ¹⁹⁷Au, which has spin 3/2 and Q = +547 mb (Stone, IAEA, INDC(NDS)-0833, 2021). A site's number counts its element's sites in the structure's order. None is given as a value, since a gradient at Au didn't settle.", "The gradient at Au didn't settle, since its Vzz of about +0.61 changes by 0.31 on a coarser mesh of k-points.", "Vzz at other sites: Mg1 −0.38 (with η = 0.80, so of unsure sign), Mg2 −0.32, Zn1 +0.60, Zn2 −0.46, Zn3 −0.19. Vzz at Zn3 is unsure, since it changes much with the k-points.", "At another element's site that isn't called unsure, a coarser mesh of k-points may change the gradient by up to a quarter, or by 0.04 × 10²¹ V/m² where it is small."]}, "run_times": {"this_property": ["r²SCAN single point with electric field gradients, 2 runs (12 atoms, 800 eV cutoff): 35 s (440 k-points) and 75 s (900 k-points) on 16 vCPUs (AMD EPYC)."]}}